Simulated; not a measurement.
{"formula": "BiMgFe2O6", "space_group": "R3", "property": "band gap", "method": {"name": "HSE06, without phonons or spin–orbit coupling", "program": "dft", "known_error": "In our tests on 44 magnetic insulators of 3d metals, HSE06 missed the measured gap, mostly an edge of absorption, by 0.7 eV on average, and was usually too wide."}, "notes": ["Those differ slightly, which adds to the error of any difference between the runs, and can by itself fail a check.", "The least direct gap is taken within one spin.", "Spin–orbit coupling, which is left out, may narrow or close this gap.", "In our tests on 266 insulators with bismuth, it took 0.45 eV off the gap in the median, and up to 1.7.", "HSE06's band edges were sought on its k-mesh, at points where the ground state's bands lie at or near their edges, and where its own levels pointed to a narrower gap. So a place that symmetry doesn't fix is usually taken from those bands, and is only rough.", "HSE06 can hold up moments and open a false gap in a compound that is really a metal, as many with one d electron or a mixed valence are.", "HSE06 with spin–orbit coupling isn't set up here for magnets.", "Coordinates of k are in the reciprocal axes of the conventional cell.", "The remaining notes are on the crystal's structure and ground state.", "r²SCAN+U can choose the wrong magnetic order, or give one to a crystal that really has none."], "caution": "The crystal's structure or ground state is in some doubt; see the notes after the results.", "values": {"band_gap_eV": 0.14, "gap_type": "between opposite spins", "valence_top_at": "zone-boundary point k = (0, 0, 1.5)", "conduction_bottom_at": "Γ", "least_direct_gap_eV": 1.46, "least_direct_gap_at": "near k = (0, 0, 0.27)", "band_gap_with_spin_orbit_eV": null, "sizes_of_the_largest_moments_within_atomic_spheres_μB": {"Fe": 3.96, "O": 0.15, "Bi": 0.11}}, "structure": {"cell": {"a": 5.295, "c": 13.976}, "sites": [["Bi", "3a", 0, 0, 0], ["Mg", "3a", 0, 0, 0.4919], ["Fe", "3a", 0, 0, 0.2775], ["Fe", "3a", 0, 0, 0.7848], ["O", "9b", 0.0203, 0.6428, 0.5492], ["O", "9b", 0.0208, 0.4052, 0.051]], "relaxed_in": "r²SCAN+U (U = 2.5 eV on Fe)", "starting_structure": "a calculated one from the Alexandria database"}, "ground_state": {"method": "r²SCAN+U", "program": "dft", "energy_above_hull_meV_per_atom": 85, "band_gap_eV": 0.0, "band_gap_with_spin_orbit_eV": 0.0, "magnetic_order": "ferrimagnetic"}, "notes_on_the_results": {"notes": ["The valence top is in the majority spin, and the conduction bottom in the other.", "The remaining notes are on the crystal's structure and ground state.", "The crystal comes out as a metal with its U, which suits insulators: a U favours moments, and an order of charges or orbitals that would open a gap can be missed."]}, "run_times": {"this_property": ["HSE06 single point with band energies, 4 runs (10 atoms, 5×5×5 k-mesh, spin-polarised): from 50 s (bands at 6 k-points) to 1.7 min (bands at 7 k-points) on 16 vCPUs, summing to 4.3 min.", "PBEsol+U single point, 2 runs (10 atoms, 3×3×3 k-mesh, spin-polarised): 6 s each on 4 vCPUs (AMD EPYC).", "PBEsol+U search for the lowest filling of the orbitals (10 atoms, 3×3×3 k-mesh, spin-polarised, light settings): 6 s on 4 vCPUs (AMD EPYC).", "HSE06 single point with band energies (10 atoms, 5×5×5 k-mesh, bands at 4 k-points, spin-polarised): 2.0 min on 16 vCPUs (AMD EPYC).", "Together these used 1.7 vCPU-hours."]}}